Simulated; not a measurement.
{"formula": "Ca2La3Ru", "space_group": "Immm", "property": "Mössbauer parameters", "of": {"nucleus": "99Ru"}, "method": {"name": "r²SCAN", "program": "dft", "known_error": "In our tests its isomer shifts missed 11 measured ones by 0.06 mm/s on average, of a range of 1.9."}, "notes": ["The parameters are for atoms at rest. Velocities are for the γ ray of 89.4 keV. The coupling is eQVzz, for the excited level's tabulated quadrupole moment Q of +231 mb (Stone, IAEA, INDC(NDS)-0833, 2021).", "The isomer shift is against Ru metal, from the density at the nucleus by a straight line that is fitted to the measured shifts of 11 sites. Four of those are complex ions, which we calculated in salts of our own choice. We haven't compared this nucleus's calculated couplings with measured ones."], "values": {"sites": {"Ru": {"isomer_shift_mm_per_s": 0.36, "quadrupole_coupling_mm_per_s": 0.1, "Vzz_1e21_V_per_m2": 1.31, "asymmetry": 0.0, "Vzz_axis": "along a"}}}, "structure": {"cell": {"a": 4.063, "b": 5.646, "c": 19.937}, "sites": [["Ca", "4i", 0, 0, 0.2008], ["La", "2a", 0, 0, 0], ["La", "4i", 0, 0, 0.4026], ["Ru", "2d", 0.5, 0, 0.5]], "relaxed_in": "r²SCAN", "starting_structure": "a calculated one from the Alexandria database"}, "ground_state": {"method": "r²SCAN", "program": "dft", "energy_above_hull_meV_per_atom": 46, "magnetic_order": "none"}, "notes_on_the_results": {"notes": ["By Löwdin's projections, Ru's d orbitals hold 7.55 electrons, and dxy + dx²−y² − (dxz + dyz)/2 − dz² is −0.02, with z along the axis of Vzz. These counts move charge from anions to cations, so they compare only between sites with like neighbours, and to about 0.03 electron. A positive imbalance makes Vzz more positive, but uneven p orbitals, which aren't counted, often outweigh it."]}, "run_times": {"this_property": ["r²SCAN single point with electric field gradients, 2 runs (6 atoms): 11 s (972 k-points) and 17 s (1,875 k-points) on 16 vCPUs (AMD EPYC).", "r²SCAN single point (6 atoms, 392 k-points): 27 s on 4 vCPUs (AMD EPYC).", "Together these used 9.3 vCPU-minutes."]}}